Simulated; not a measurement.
{"fragment": "SiH2OH", "formula": "SiH3O", "face": "Mo(321)", "about": "Part of a network of reactions for the thermal atomic layer deposition of Mo on itself. The slab was cut from the crystal at rev-vdW-DF2's lattice (a = 3.149 Å), and is 8.2 Å thick, with its lowest 45% of atoms held. It has narrow (110) terraces, between close-packed steps. In rev-vdW-DF2's tests of this slab with Cl, CO and an adatom, a finer k-mesh than the energies' moved an energy of adsorption by up to 0.02 eV (0.9%), a wider cell (where the site was the same) by 0.010 eV (0.5%), and more held layers by 0.007 eV (0.4%), where the percentages are of those energies' mean size.", "method": "Plane-wave PAW DFT. rev-vdW-DF2 made the structures and vibrations, from starts that learned potentials proposed, and r²SCAN+rVV10, optB88-vdW and RPBE are single points on those structures. optB88-vdW is close kin to rev-vdW-DF2, so their agreement shows little, and RPBE has no dispersion, so it binds large fragments too weakly. A star marks what is adsorbed. Each fragment is alone in its cell on a clean face, where a film that grows is crowded and rough. Energies are electronic, with no zero-point energy unless they say so. The slab is Mo66, with its lowest 30 atoms held, in a cell of 1.11 nm² by 25 Å, with a dipole correction. Its k-mesh is 2×2 shifted for structures and 3×3 for energies, which are extrapolated from a Gaussian smearing of 0.2 eV. Each energy had a search for lower electronic states. rev-vdW-DF2's also tested for a magnet, and the other methods have spin only where it found one. Free molecules and solids were relaxed in rev-vdW-DF2 too, in cells and meshes of their own, and each method has one cutoff for them and the slab. Atoms count as bonded within 1.22 times the sum of their covalent radii plus 0.1 Å, and hollows of different stacking aren't told apart. Wavenumbers are with the slab held still, so by the reduced mass the stretch of a bond to one of its atoms is too low, by up to about half where that atom is much the lighter.", "search": "The learned potential PET-MAD relaxed 40 starts, which were made by docking it at random sites. It then tried 16 changes to the lowest. Another learned potential relaxed 96 more starts. DFT relaxed 5 of the proposed structures.", "known_errors": ["Against 9 binding energies of H, O and small molecules on Ru, Rh and Ir, derived from measurements, the mean absolute error was 0.33 eV (29% of the mean size) in rev-vdW-DF2, 0.49 (43%) in r²SCAN+rVV10, 0.33 (29%) in optB88-vdW and 0.29 (25%) in RPBE. In rev-vdW-DF2, all of them were too strong. RPBE's error is mostly that of NH₃ and two alkanes, which it binds too weakly or not at all. In rev-vdW-DF2, 7 differences between them of over 0.2 eV (0.61 on average) were 25% off, and 100% had the right sign. So rev-vdW-DF2 missed our pass mark (0.2 eV and 25%, with differences under 50% off and 85% right in sign). Trends between faces are barely tested. No measured case had a halogen, a precursor or a large ligand, or was on Mo or a compound.", "A random 75 early fragments were searched again, about three times as hard and from another seed. In rev-vdW-DF2 that found a state over 0.1 eV lower (3% of a mean formation energy) in 6 of them, by at most 0.8 eV. The larger ones among them had had about 50 to 65 starts on PET-MAD, where later ones have 112."], "first_starts_that_became_something_else_on_PET-MAD": {"SiHOH* + H*": 8, "SiOH* + 2 H*": 6, "OH* + SiH* + H*": 2, "SiH2* + OH*": 1}, "formation_energy_eV": {"reaction": "H2O(g) + SiH4(g) → SiH2OH* + 1.5 H2(g)", "rev-vdW-DF2": -3.28, "r²SCAN+rVV10": -3.64, "optB88-vdW": -3.14, "RPBE": -2.52, "range": "1.12 eV, 36% of their mean size (0.50 eV without RPBE)", "signs": "agree"}, "in_rev-vdW-DF2": {"bonded": "Si to 6 Mo; H to 1 Mo (×2)", "bonds_to_the_slab_Å": {"Si3–Mo(s)": [2.53, 2.62, 2.63, 3.02, 3.09, 3.14], "H4–Mo(s)": [1.85], "H5–Mo(s)": [1.88]}, "own_bonds_Å": {"O1–H2": 0.97, "O1–Si3": 1.68, "Si3–H4": 1.7, "Si3–H5": 1.68}, "bader_charge_e": -0.59, "bader_charges_e": {"O1": -1.38, "H2": 0.55, "Si3": 1.36, "H4": -0.56, "H5": -0.57}, "work_function_eV": {"clean": 4.45, "with_it": 4.64}, "d_band_centre_of_the_bonded_atoms_when_clean_eV": -0.2, "largest_move_of_a_slab_atom_Å": 0.12, "wavenumbers_cm-1": "80 127 179 247 258 287 452 540 779 837 1107 1197 1371 1468 3652", "poses_and_their_eV_above_it_on_the_structures_mesh": [["Si to 6 Mo; H to 1 Mo (×2)", 0.0], ["O to 1 Mo; Si to 6 Mo; H to 1 Mo (×2)", 0.21], ["Si to 3 Mo; H to 1 Mo (×2)", 0.28]], "structure_Å": "O1 0.00 0.00 2.27; H2 -0.03 0.97 2.29; Si3 0.57 -0.66 0.83; H4 2.24 -0.47 1.08; H5 0.56 -2.20 1.51; Mo(s) -0.37 -0.37 -1.50; Mo(s) 1.66 -2.26 -1.47; Mo(s) 0.60 2.07 -0.73; Mo(s) 2.58 0.14 -0.64; Mo(s) -0.28 -3.02 0.05; Mo(s) -2.38 -1.15 0.02"}, "run_times": ["a search for a fragment's poses with the learned potential PET-MAD (71 atoms): 152 s on 16 vCPUs (AMD EPYC).", "relaxations with a learned potential, and not DFT (71 atoms): 18 s on one shared H100.", "rev-vdW-DF2 relaxation of a slab, 6 runs (66 to 71 atoms): 29 to 267 s each on 16 vCPUs (AMD EPYC, Intel Xeon).", "rev-vdW-DF2 single point on a slab, with a search for lower electronic states, 3 runs (66 to 71 atoms): 16 to 317 s each on 16 vCPUs (AMD EPYC).", "r²SCAN+rVV10 single point on a slab, with a search for lower electronic states, 2 runs (66 to 71 atoms): 117 to 157 s each on 16 vCPUs (AMD EPYC).", "optB88-vdW single point on a slab, with a search for lower electronic states, 2 runs (66 to 71 atoms): 36 to 51 s each on 16 vCPUs (AMD EPYC).", "RPBE single point on a slab, with a search for lower electronic states, 2 runs (66 to 71 atoms): 34 to 97 s each on 16 vCPUs (AMD EPYC, Intel Xeon).", "rev-vdW-DF2 force constants of an adsorbate by finite differences in the DFT code (71 atoms): 403 s on 16 vCPUs (AMD EPYC)."]}